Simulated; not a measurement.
{"formula": "C6H10Ag2I2N2S2", "space_group": "P-1", "property": "orbital make-up of the electronic states", "method": {"name": "r²SCAN+rVV10, with Löwdin's projections of the states", "program": "our DFT code", "known_error": "In our tests on 61 crystals, our DFT code and VASP agreed within 0.05 eV on a centre and 1 point on a share nine times in ten, but another choice of orbitals often changes a share by 10 to 60% of itself, and typically moves a centre by 0.1 eV, or by 0.3 for an early metal's d and 0.7 for a metal's p."}, "notes": ["Our DFT code projects the states on free atoms' orbitals, made orthogonal by Löwdin's method, and our own script averages over energy, so counts and shares are approximate.", "A shell's centre is the mean energy of the middle 80% of its filled states, over all its element's atoms, and its marks are the means around their 10% and 90% points. Its count includes its share of the bonds, so a formally empty shell has one too.", "What a shell has below the lowest energy that is counted, as in the 2s bands of N, O and F, is left out, so its count can be short.", "Energies are from the valence-band top, and states are counted down to −12 eV. A shell may have gaps between its marks, so its centre is a mean and needn't be a level. Weight in a distant band can pull a mark far out, and the centre too.", "The shares of the highest filled and the lowest empty state are means over any states that are degenerate with them. Those within 0.3 eV can differ, since a flatter band nearby can outweigh that state.", "The rest of the states lies in shells that aren't named, such as most elements' outer s, or in no orbital, as between the atoms. Most metals' empty p shells aren't projected on, so their neighbours' counts and shares take in part of that weight.", "These states are calculated without spin–orbit coupling, which would split I 5p.", "The remaining notes are on the crystal's structure and ground state.", "r²SCAN+rVV10 puts Cu's and Ag's filled d levels too high, so such a compound's gap is typically 0.6 to 1.1 eV too narrow, and can close."], "structure": {"cell": {"a": 8.15, "b": 9.271, "c": 9.596, "alpha": 103.75, "beta": 106.83, "gamma": 103.7}, "sites": [["Ag", "2i", 0.1145, 0.4391, 0.0888], ["Ag", "2i", 0.3246, 0.4512, 0.8684], ["C", "2i", 0.0156, 0.2276, 0.503], ["C", "2i", 0.0226, 0.0637, 0.2669], ["C", "2i", 0.0804, 0.6682, 0.4326], ["C", "2i", 0.2649, 0.9001, 0.7252], ["C", "2i", 0.3547, 0.8727, 0.6096], ["C", "2i", 0.3619, 0.6099, 0.4685], ["N", "2i", 0.0704, 0.863, 0.6442], ["N", "2i", 0.2591, 0.7131, 0.5006], ["H", "2i", 0.0301, 0.9537, 0.2868], ["H", "2i", 0.0544, 0.9619, 0.8549], ["H", "2i", 0.1597, 0.1431, 0.2995], ["H", "2i", 0.2863, 0.83, 0.802], ["H", "2i", 0.3195, 0.0241, 0.7964], ["H", "2i", 0.299, 0.4958, 0.4766], ["H", "2i", 0.3487, 0.9569, 0.5468], ["H", "2i", 0.3651, 0.5928, 0.3524], ["H", "2i", 0.4958, 0.8848, 0.6668], ["H", "2i", 0.4996, 0.6635, 0.5528], ["S", "2i", 0.0389, 0.5064, 0.7074], ["S", "2i", 0.2271, 0.2364, 0.6026], ["I", "2i", 0.2446, 0.7711, 0.117], ["I", "2i", 0.3701, 0.2878, 0.0904]], "relaxed_in": "r²SCAN+rVV10", "starting_structure": "a measured one from the Crystallography Open Database"}, "values": {"filled_shells": {"Ag 4d": {"electrons_per_atom": 9.9, "centre_eV": -3.01, "lower_mark_eV": -4.0, "upper_mark_eV": -1.2}, "C 2p": {"electrons_per_atom": 2.7, "centre_eV": -6.32, "lower_mark_eV": -9.5, "upper_mark_eV": -3.8}, "N 2p": {"electrons_per_atom": 2.8, "centre_eV": -5.98, "lower_mark_eV": -9.2, "upper_mark_eV": -1.4}, "H 1s": {"electrons_per_atom": 0.6, "centre_eV": -6.09, "lower_mark_eV": -9.1, "upper_mark_eV": -3.5}, "S 3p": {"electrons_per_atom": 4.3, "centre_eV": -2.69, "lower_mark_eV": -6.1, "upper_mark_eV": -0.4}, "I 5p": {"electrons_per_atom": 5.5, "centre_eV": -1.66, "lower_mark_eV": -3.8, "upper_mark_eV": -0.4}}, "shares_within_0.3_eV_of_the_valence_band_top_percent": {"S 3p": 38, "I 5p": 32, "Ag 4d": 24, "C 2p": 2, "N 2p": 1, "H 1s": 1, "the rest": 2}, "shares_within_0.3_eV_of_the_conduction_band_bottom_percent": {"C 2p": 35, "N 2p": 29, "S 3p": 22, "H 1s": 6, "I 5p": 3, "Ag 4d": 2, "the rest": 5}, "shares_of_the_highest_filled_state_percent": {"S 3p": 43, "I 5p": 26, "Ag 4d": 25, "C 2p": 3, "N 2p": 1, "the rest": 2}, "shares_of_the_lowest_empty_state_percent": {"C 2p": 36, "N 2p": 29, "S 3p": 22, "H 1s": 6, "Ag 4d": 1, "I 5p": 1, "the rest": 5}}, "ground_state": {"method": "r²SCAN+rVV10", "program": "our DFT code", "energy_above_hull_meV_per_atom": 181, "magnetic_order": "none"}, "notes_on_the_results": {"notes": ["The remaining notes are on the crystal's structure and ground state.", "Its volume ends 5% smaller than in the measured structure from which it began. The calculation leaves out thermal and zero-point expansion."]}, "run_times": {"this_property": ["Our DFT code, r²SCAN+rVV10 single point with density of states (48 atoms, 36 k-points, 392-point k-mesh for the density of states): 2.9 min on 16 vCPUs (AMD EPYC)."]}}